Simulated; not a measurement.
{"fragment": "IrCp(CO)2", "formula": "IrC7H5O2", "covered_by": "CO*, 14 in the cell, or 7.7 a nm²", "abbreviations": {"Cp": "cyclopentadienyl, C5H5"}, "face": "Ir(211)", "about": "Part of a network of reactions for the thermal atomic layer deposition of Ir on itself. The slab was cut from the crystal at rev-vdW-DF2's lattice (a = 3.859 Å), and is 8.5 Å thick, with its lowest 50% of atoms held. It has (111) terraces three atoms wide, between (100) steps. In rev-vdW-DF2's tests of this slab with Cl, CO and an adatom, a finer k-mesh than the energies' moved an energy of adsorption by up to 0.008 eV (0.4%), a wider cell (where the site was the same) by 0.009 eV (0.5%), and more held layers by 0.02 eV (1.2%), where the percentages are of those energies' mean size.", "method": "Plane-wave PAW DFT in our DFT code. rev-vdW-DF2 made the structures and vibrations, from starts that learned potentials proposed, and r²SCAN+rVV10, optB88-vdW and RPBE are single points on those structures. optB88-vdW is close kin to rev-vdW-DF2, so their agreement shows little. RPBE has no dispersion, so it binds large fragments too weakly, to the slab and to each other. A star marks what is adsorbed. Energies are electronic, with no zero-point energy unless they say so. PET-MAD ran with D3 dispersion. The slab is Ir120, with its lowest 60 atoms held, in a cell of 1.82 nm² by 27.5 Å, with a dipole correction. Its k-mesh is 2×2 shifted for structures and 2×2 shifted for energies, which are extrapolated from a Gaussian smearing of 0.2 eV. Each energy had a search for lower electronic states. rev-vdW-DF2's also tested for a magnet, and the other methods have spin only where it found one. In a bond or a structure the slab's atoms are marked (s) and the layer's (l), and z is from the slab's highest atom under the layer alone. Atoms count as bonded within 1.22 times the sum of their covalent radii plus 0.1 Å, and hollows of different stacking aren't told apart. Wavenumbers are with the slab held still, so by the reduced mass the stretch of a bond to one of its atoms is too low, by up to about half where that atom is much the lighter. The layer is held still too, so the stretch of a heavy atom's bond to one of its light atoms can be several times too low. The layer's copies are spectators, and whatever the equation names is added to them. Every structure has that same count, which stay whole on the slab but are arranged anew, and its energy is taken against the layer alone, as its own search arranged it, which needn't be the lowest way. What is added can squeeze the spectators into the rest of a small cell, which can cost more than on a wide face at this coverage. Only a metal atom that is added, bare or in a complex, may bond to spectators, and not if one of its ligands is their like. Any other bond to one counts as another species, and so as another step. Whether such a layer would form, or last at a process's temperature, isn't tested here.", "the_layer_alone_in_rev-vdW-DF2": {"copies_by_their_bonds": {"C to 1 Ir": 14}}, "known_errors": ["Against 9 binding energies of H, O and small molecules on Ru, Rh and Ir, derived from measurements, the mean absolute error was 0.33 eV (29% of the mean size) in rev-vdW-DF2, 0.49 (43%) in r²SCAN+rVV10, 0.33 (29%) in optB88-vdW and 0.29 (25%) in RPBE. In rev-vdW-DF2, all of them were too strong. RPBE's error is mostly that of NH₃ and two alkanes, which it binds too weakly or not at all. In rev-vdW-DF2, 7 differences between them of over 0.2 eV (0.61 on average) were 25% off, and 100% had the right sign. So rev-vdW-DF2 missed our pass mark (0.2 eV and 25%, with differences under 50% off and 85% right in sign). Trends between faces are barely tested. No measured case had a halogen, a precursor or a large ligand, or was on Mo or a compound.", "In all 26 whole reactions that were checked against tabulated enthalpies (of metal halides, carbonyls and RuO₄), all four methods put the way from the gaseous precursor to the film too far uphill, by a mean 1.6 to 1.9 eV a molecule (47% to 57% of the mean size). Their spread doesn't show this error, and how it's shared among the steps is unknown.", "That check is of clean faces. Among spectators only two values were checked, water's binding among O on Ru and CO's barrier to burning among O on Rh (with 0.44 of a layer, against the measured 0.5), and the mean absolute error was 0.18 eV (20% of the mean size) in rev-vdW-DF2, 0.33 (37%) in r²SCAN+rVV10, 0.18 (21%) in optB88-vdW and 0.27 (30%) in RPBE. These are too few for a pass.", "A lower arrangement may exist. A fragment that is no step's reactant has seldom had such a start.", "Of 161 random states and tops on covered faces, a search twice as long from another seed found one lower by over 0.1 eV for 29 (18%), by 1.12 eV at most, and only a higher one for 25. It found one for 1 of the 2 that had none.", "In 14 random cases with no spin in the narrower cells, VASP's r²SCAN+rVV10 gave the saddles' heights over their two ends within 0.008 eV of this program's on average (1.0% of their mean size), and 0.04 eV at worst."], "search": "The learned potential PET-MAD relaxed 56 starts, and then 32 changes to the lowest. The starts brought the free molecule down onto the layer or into a hole in it, or took its poses from the clean face, so a lower form may lie behind a barrier. Some were set aside, as it broke up (1 start). Another learned potential relaxed the lowest again. DFT relaxed 5 of the proposed structures.", "reaction": "IrCp(CO)2(g) → IrCp(CO)2*", "its_energy_eV": {"covered": {"rev-vdW-DF2": -2.93, "r²SCAN+rVV10": -3.61, "optB88-vdW": -2.82, "RPBE": 0.72, "range": "4.33 eV, 172% of their mean size (0.79 eV without RPBE)", "signs": "differ, but only by RPBE's"}, "clean": {"rev-vdW-DF2": -4.9, "r²SCAN+rVV10": -5.51, "optB88-vdW": -4.72, "RPBE": -2.63}}, "rise_from_the_clean_face_eV": {"rev-vdW-DF2": 1.97, "r²SCAN+rVV10": 1.9, "optB88-vdW": 1.9, "RPBE": 3.35, "range": "1.45 eV, 64% of their mean size (0.07 eV without RPBE)", "signs": "agree"}, "entrance": "PET-MAD pressed the molecule through the layer onto the slab and lifted it off in several ways, and DFT relaxed only the highest point of the lowest one or two, with the height of its centre held and springs that keep its bonds from stretching far, which can raise it. A point whose layer then moved by over 0.8 Å is passed over, so the easiest way in may be lower. It lay 5.9 Å from the slab, and at -0.30 eV against the free molecule in rev-vdW-DF2. So no clear barrier over the gas was seen, but the potential may hide one further in.", "in_rev-vdW-DF2": {"bonded": "Ir to 5 Ir; C to 1 Ir (×5)", "bonded_on_the_clean_face": "Ir to 5 Ir; C to 1 Ir (×5)", "bonds_to_the_slab_Å": {"Ir1–Ir(s)": [2.61, 2.68, 2.83, 2.85, 2.94], "C2–Ir(s)": [2.19], "C4–Ir(s)": [2.17], "C6–Ir(s)": [2.21], "C8–Ir(s)": [2.22], "C14–Ir(s)": [2.05]}, "own_bonds_Å": {"C2–C4": 1.45, "C4–C6": 1.47, "C6–C8": 1.44, "Ir1–C10": 2.32, "C2–C10": 1.51, "C8–C10": 1.51, "Ir1–C12": 1.85, "C12–O13": 1.16, "Ir1–C14": 2.06, "C14–O15": 1.18}, "bader_charge_e": -0.05, "bader_charges_e": {"Ir1": 0.36, "C2": -0.08, "C4": -0.09, "C6": -0.09, "C8": -0.09, "C10": -0.1, "C12": 0.96, "O13": -1.08, "C14": 0.8, "O15": -1.06}, "work_function_eV": {"the_layer_alone": 6.36, "with_it": 6.05}, "wavenumbers_cm-1": "47 67 73 103 125 136 169 194 241 259 304 336 359 386 400 421 473 490 507 572 594 738 742 813 830 851 918 927 955 994 1007 1066 1071 1203 1240 1293 1323 1354 1787 1989 2914 3097 3099 3106 3114", "to_the_nearest_spectators_Å": ["H5–O(l) 2.56", "H7–O(l) 2.58", "O15–C(l) 2.87"], "structure_Å": "Ir1 0.00 0.00 0.81; C2 3.16 -0.86 1.82; H3 3.00 -1.89 2.14; C4 4.42 -0.17 2.02; H5 5.31 -0.59 2.48; C6 4.14 1.27 2.05; H7 4.82 1.99 2.52; C8 2.72 1.46 1.90; H9 2.21 2.35 2.27; C10 2.03 0.12 1.94; H11 1.58 -0.04 2.94; C12 -0.32 1.26 2.14; O13 -0.43 2.06 2.96; C14 -0.80 -1.69 1.67; O15 -0.61 -2.18 2.73; Ir(s) -0.49 1.10 -1.59; Ir(s) 0.08 -1.60 -1.52; Ir(s) 1.95 0.19 -0.91; Ir(s) -2.68 0.62 0.05; Ir(s) -1.98 -2.03 0.03; Ir(s) 4.27 -0.74 -0.06; Ir(s) 3.73 1.90 -0.02; O(l) 7.70 -1.40 2.03; O(l) 7.29 1.34 2.09; C(l) -1.66 -4.69 1.84"}, "doubts": ["Some of these results are doubtful; see the notes after them."], "notes_on_the_results": {"doubts": ["IrCp(CO)2* has a ring that lies on the surface, and holds its Ir by only one carbon, so it's well on the way to splitting.", "In rev-vdW-DF2 1 of 5 starts of IrCp(CO)2* didn't stay as they were. The lowest of those became IrCp(CO)* + CO*, 0.28 eV below the given state, which may be short-lived.", "IrCp(CO)2* on the clean face has a ring that lies on the slab, and holds its Ir by only one carbon, so it's well on the way to splitting.", "IrCp(CO)2* on the clean face has a pose 0.35 eV lower in rev-vdW-DF2 that counts as broken, though its Ir–C distance is only 2.79 Å, so its energy depends on where a bond is taken to end.", "In rev-vdW-DF2 3 of 5 starts of IrCp(CO)2* on the clean face didn't stay as they were. The lowest of those became Ir(CO)2* + (Cp)*, 0.52 eV below the given state, which may be short-lived.", "On PET-MAD 21 of 112 starts of IrCp(CO)2* on the clean face broke up, so it may split as it lands. Its state is only the lowest that stayed whole."]}, "run_times": ["a search for a fragment's layers with the learned potential PET-MAD (196 atoms): 5,091 s on 16 vCPUs (AMD EPYC).", "anneals by molecular dynamics, and relaxations with a learned potential, and not DFT (148 atoms): 40 s on one shared H100.", "relaxations with a learned potential, and not DFT, 2 runs (148 to 163 atoms): 1 to 2 s each on one shared H100.", "rev-vdW-DF2 relaxation of a slab in our DFT code, 9 runs (148 to 163 atoms): 504 to 3,276 s each on 16 vCPUs (AMD EPYC, Intel Xeon).", "rev-vdW-DF2 single point on a slab in our DFT code, with a search for lower electronic states, 7 runs (148 to 163 atoms): 107 to 918 s each on 16 vCPUs (AMD EPYC, Intel Xeon).", "a search for a fragment's poses with the learned potential PET-MAD (135 atoms): 1,987 s on 16 vCPUs (AMD EPYC).", "a search for a fragment's poses among spectators with the learned potential PET-MAD (163 atoms): 1,885 s on 16 vCPUs (Intel Xeon).", "r²SCAN+rVV10 single point on a slab in our DFT code, with a search for lower electronic states, 4 runs (148 to 163 atoms): 381 to 1,286 s each on 16 vCPUs (AMD EPYC, Intel Xeon).", "optB88-vdW single point on a slab in our DFT code, with a search for lower electronic states, 4 runs (148 to 163 atoms): 105 to 204 s each on 16 vCPUs (AMD EPYC, Intel Xeon).", "RPBE single point on a slab in our DFT code, with a search for lower electronic states, 4 runs (148 to 163 atoms): 102 to 364 s each on 16 vCPUs (AMD EPYC, Intel Xeon).", "rev-vdW-DF2 force constants of an adsorbate by finite differences in our DFT code, 3 runs (163 atoms): 1,316 to 2,437 s each on 16 vCPUs (AMD EPYC, Intel Xeon).", "rev-vdW-DF2 relaxation with a molecule's height held in our DFT code, with the learned potential PET-MAD choosing the steps (163 atoms): 521 s on 16 vCPUs (AMD EPYC).", "a run of our DFT code that needed more memory (163 atoms): 738 s on 16 vCPUs (AMD EPYC).", "rev-vdW-DF2 single point on a slab in our DFT code, with a search for lower electronic states (163 atoms): 525 s on 32 vCPUs (Intel Xeon)."]}